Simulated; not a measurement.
{"formula": "Hf3Si2", "space_group": "P4/mbm", "property": "relaxed structure and ground state", "method": {"name": "PBE", "program": "VASP 6.6.1", "in_general": "The crystal is relaxed with density functional theory in VASP, a plane-wave PAW code, using PBE, a GGA functional, with spin. DFT starts from a learned potential's guess (PET-MAD or PET-OMat) where that lies near the starting structure, and from the starting structure too where the guess goes far. A few collinear magnetic orders are tried wherever a moment survives, and the relaxation keeps the starting symmetry unless such an order lowers it. All this is at 0 K, for perfectly ordered crystals, without zero-point energy, spin–orbit coupling, a Hubbard U or long-range dispersion forces. VASP gives the energies, forces and stresses, and our own optimiser moves the atoms and the cell, with the stress corrected for the finite cutoff."}, "values": {"volume_Å3_per_atom": 18.13, "density_g_per_cm3": 10.84, "formation_energy_eV_per_atom": -0.794, "band_gap_eV": 0.0, "magnetic_order": "none"}, "structure": {"cell": {"a": 7.036, "c": 3.663}, "sites": [["Hf", "2a", 0, 0, 0], ["Hf", "4h", 0.1735, 0.6735, 0.5], ["Si", "4g", 0.3761, 0.8761, 0]], "relaxed_in": "PBE", "starting_structure": "a calculated one from the Materials Project", "before_relaxation": {"space_group": "P4/mbm", "cell": {"a": 6.99, "c": 3.663}, "sites": [["Hf", "2a", 0, 0, 0], ["Hf", "4h", 0.1732, 0.6732, 0.5], ["Si", "4g", 0.3764, 0.8764, 0]]}}, "notes_on_the_results": {"notes": ["Relaxed Hf₃Si₂: space group P4/mbm, 10 atoms in the primitive cell, 18.13 Å³ per atom, 10.84 g/cm³", "Neighbours: Hf1 has 4 Si at 2.79 Å and 10 Hf (8 at 3.18 and 2 at 3.66 Å). Hf2 has 6 Si (2 at 2.72 and 4 at 2.80 Å) and 11 Hf at 3.18 to 3.68 Å. Si has 1 Si at 2.47 Å and 8 Hf (2 at 2.72, 2 at 2.79 and 4 at 2.80 Å).", "Formation energy: −0.794 eV per atom, from hcp Hf (space group P6_3/mmc) and Si (space group Fd-3m).", "Magnetism: no moments. No lower state came from starting with parallel spins.", "Band gap (PBE): none, so it is a metal. The density of states at the Fermi level, averaged over about 0.1 eV, is 0.71 per eV per atom."]}, "run_times": {"this_calculation": ["VASP, PBE single point, 4 runs (10 atoms): from 36 s (24 k-points, spin-polarised, light settings) to 2.1 min (160 k-points, spin-polarised, light settings) on 16 vCPUs (AMD EPYC), summing to 4.4 min.", "The learned potential PET-OMat, finite-difference Hessian to precondition DFT's relaxation (10 atoms): 16 s on 4 vCPUs (Intel Xeon).", "VASP, PBE relaxation (10 atoms, 108 k-points, 4 steps): 92 s on 16 vCPUs (AMD EPYC).", "VASP, PBE single point with band energies (10 atoms, 224 k-points, bands at 74 k-points): 2.2 min on 16 vCPUs (AMD EPYC).", "Together these used 2.2 vCPU-hours."]}}